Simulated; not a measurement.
{"formula": "Si3N4", "space_group": "P31c", "property": "point defect", "of": {"defect": "Mg on Si's site", "site": ["Si", "6c", 0.0863, 0.8329, 0.2921]}, "method": {"name": "r²SCAN supercell at one k-point, searched from several starting structures in PBEsol, corrected for its size, and set against HSE06's band edges, with the energies of the states that are stable or nearly so from a larger supercell of 168 atoms", "program": "VASP 6.6.1, with our DFT code for the band edges and the permittivity, and pydefect 0.10.1 for the correction", "known_error": "This sort of defect wasn't checked systematically, but donors' levels deeper than 0.1 eV were 0.4 eV from measured ones on average, and anion vacancies' 0.6 eV, and localised holes were up to 0.8 eV too deep; formation energies were 0.5 eV off for Schottky and Frenkel pairs, nearly all in halides, and a like calculation of neutral oxygen vacancies was 0.8 eV off; those tests had no larger supercell."}, "notes": ["Only the nearest neighbours are listed, so longer bonds may be left out. An element's sites are numbered in the order in which the structure lists them. HSE06 often makes so wide a gap too narrow, by a few tenths of an eV or, in the widest, by over 2 eV, so levels may lie further from one edge or both than is given, and one just inside the true gap may be missed. The edges' error also passes into the formation energies of charged states, and of those with a shallow or localised carrier.", "The remaining notes are on the crystal's structure and ground state.", "The gap in r²SCAN is typically 20 to 30% too narrow, by our tests."], "caution": "Some of these results are doubtful; see the notes after them.", "structure": {"cell": {"a": 7.752, "c": 5.62}, "sites": [["Si", "6c", 0.082, 0.5125, 0], ["Si", "6c", 0.0863, 0.8329, 0.2921], ["N", "2a", 0, 0, 0.2927], ["N", "2b", "1/3", "2/3", 0.9444], ["N", "6c", 0.0034, 0.6852, 0.0386], ["N", "6c", 0.0455, 0.3902, 0.2727]], "relaxed_in": "r²SCAN", "starting_structure": "a calculated one from the Materials Project"}, "values": {"host_band_gap_eV": 6.13, "stable_charges": [0, -1, -2], "further_charges_may_be_stable": true, "transition_levels": [{"charges": "0/-1", "above_valence_band_eV": null, "below_conduction_band_eV": null}, {"charges": "-1/-2", "above_valence_band_eV": 1.91, "below_conduction_band_eV": 4.23, "kind": "hole localised at the defect"}], "formation_energy_with_fermi_level_at_valence_band_top_eV": {"0": null, "-1": 6.17, "-2": 8.08}, "formation_energy_with_fermi_level_in_mid_gap_eV": 1.94, "growth_for_these_energies": {"favours_the_defect": "most", "chemical_potentials_from_elements_at_0_K_eV": {"Mg": -1.8, "Si": -1.61}, "in_equilibrium_with": ["N₂ gas at 1000 K and 1 bar", "solid MgSiN₂ from the Materials Project"]}, "unpaired_electrons": {"-1": 1, "-2": 0}, "capture_of_a_carrier": {"charge_before": -1, "captures": "electron", "zero_phonon_line_eV": 4.23, "relaxation_energy_eV": 0.8, "mean_phonon_energy_meV": 94, "huang_rhys_factor": 8.5, "classical_barrier_to_nonradiative_capture_eV": 3.64, "emission_peak_if_radiative_eV": 3.42, "emission_width_at_300_K_eV": 0.67}}, "ground_state": {"method": "r²SCAN", "program": "our DFT code", "energy_above_hull_meV_per_atom": 0, "magnetic_order": "none"}, "notes_on_the_results": {"notes": ["Charges from 0 to −2 were calculated, in a supercell of 84 atoms whose images lie 9.6 Å apart. There, at one mean-value k-point, away from Γ, VASP relaxed 37 defect structures with PBEsol, and then, with r²SCAN, the best at each charge that the defect held. A relaxation stops, often at its first step in the second functional, once it is predicted to gain under 4 meV more in the first or 8 meV in the second, and that gain is counted. One that runs out of steps may have up to 50 meV left. The size correction (after Kumagai and Oba) uses a static permittivity of 7.6 to 7.8 by axis. Each of two sites of Si had its own search through the charges. The numbers here are for the site Si2, on which the defect costs least in PBEsol at a charge of −2.", "Aligned by the mean electrostatic potential, HSE06's valence-band top lies 0.70 eV below r²SCAN's, and its conduction-band bottom 0.10 eV above r²SCAN's, whose gap is 5.33 eV with the supercell's settings. Unless it is said below, a deep level stays put while those edges move, so its depth changes by that edge's shift.", "With r²SCAN, VASP also relaxed the states that are stable or nearly so in a larger supercell, of 168 atoms whose images lie 13.4 Å apart, and corrected them likewise. That changed their energies by 0.00 eV at −1, +0.01 eV at −1 with the hole trapped and −0.02 eV at −2. The results include those changes, while the structures, the relaxation that follows a capture and any other state's energy are the first cell's. Counting from the valence-band top, the first cell alone gave (0/−1) not settled; (−1/−2) at 1.93 eV.", "The level (0/−1) isn't given: a further hole may well be held like the one before it, but this method can't show how deeply. At the level (−1/−2) the hole is localised on a single N (one with 1 Mg and 2 Si neighbours). Its energy is taken from the orbital that it empties, in the distorted cell with that orbital filled, since r²SCAN would spread it out, and moves with the valence-band top from r²SCAN to HSE06. It isn't known whether the defect can turn positive.", "At a charge of −2, it has 4 N at 1.92 to 1.96 Å, where Si had 4 N at 1.73 Å. At a charge of −1 the defect has the localised hole. 62% of its orbital is on one N, with 24% in all on two more N nearby. The first N's 2 bonds to Si, of 1.64 Å, lengthen by 0.08 Å, and its bond to Mg, of 1.94 Å, lengthens by 0.04 Å. Farther out, two N at 2.82 Å move most, by 0.11 Å inwards.", "At a charge of −1 the defect can capture an electron from the conduction-band bottom, which frees 4.23 eV. The atoms then move, by 1.0 amu^½ Å in mass-weighted distance, and give 0.80 eV to phonons, so the emission peaks at 3.42 eV. Of that relaxation, 0.24 eV is the correction for the cell's size, mostly for the ions' polarisation beyond it. The motion and its forces are only those within the cell. By the forces that set off that motion, the phonons' mean energy is 94 meV, and so the Huang–Rhys factor is 8.5. That makes the band 0.65 eV wide at half its height in the cold, and 0.67 eV at 300 K. The two states' parabolas cross 3.6 eV up, which is the classical barrier to capture without light. Any error in HSE06's gap passes into these energies. Stiff modes rule the phonons' mean energy, so the Huang–Rhys factor is a lower bound. The electron is taken from its band's edge, though by this method it first traps itself in this crystal, by 0.36 eV, which would lower the zero-phonon line by as much. In our tests in GaN, this method's emission peaks were 0.15 to 0.9 eV too low.", "The levels on the other site are only for information, and are from r²SCAN's energies in the first supercell, counted from HSE06's valence-band top. On Si1 it costs 0.04 eV more in mid-gap, and has (0/−1) unsettled at 1.16 eV; (−1/−2) at 1.87 eV.", "These further numbers aren't settled. A state at a charge of 0 isn't counted, since this method can't put a further, loosely held hole on the same footing as the trapped first one. If it is counted, then by r²SCAN's own states, at 0, −1 and −2, without the trapped one, (0/−1) lies 0.98 eV above the valence-band top.", "By this method a hole also traps itself in the perfect crystal, by perhaps 0.29 eV, so no more than the rest of its depth binds it to the defect.", "These numbers aren't settled, and are only for information. With the Fermi level at the valence-band top, the formation energy came out at 5.92 eV or less at a charge of 0. A bound isn't a run's energy, but that of the next charge with a weakly bound carrier added.", "N₂ is taken as no richer than at 1000 K and 1 bar, and all else is at 0 K. With the Fermi level less than 2.10 eV below the conduction-band bottom its energy is below zero, so it would form until it had pushed the Fermi level back.", "Another form of this crystal is 3 meV per atom lower, so this one may be unstable to a distortion that this supercell can't hold.", "The functionals r²SCAN and HSE06 agree that this defect can turn negative (an acceptor level), and that it is stable at a charge of 0, −1 and −2. A level counts here however deep it is, and needn't dope the crystal. Further charges may be stable in each. The one level that can be compared is (−1/−2): r²SCAN and HSE06 put it 31% and 25% of the way up their gaps, and differ by 6% of the gap. Levels that aren't settled in r²SCAN or HSE06 are left out of this comparison, and the functionals may differ more on those. These results aren't independent: the hybrid starts from r²SCAN's structures and spins and tries no other charge, and r²SCAN takes HSE06's band edges. The defect wasn't calculated in DD-RSH-CAM.", "Across a series of dopants on Si's site in this crystal, r²SCAN, HSE06 and DD-RSH-CAM mostly agree on the trend of the levels that all three give as values. Among 11 dopants, 38 pairs of those levels have the same charges and lie at least 5% of the gap apart in some functional, and all three put 37 of these pairs in the same order. That leaves out any level that one of them doesn't settle, on which they may agree less. On whether a dopant can turn positive, negative, both or neither anywhere in the gap, they agree for 6 of the 7 whose stable charges all three give."]}, "run_times": {"this_property": ["Our DFT code, r²SCAN single point (28 atoms, 36 k-points): 8 s on 4 vCPUs (AMD EPYC).", "Our DFT code, HSE06 single point with band energies (28 atoms, 24 k-points, bands at 1 k-point): 51 s on 16 vCPUs (AMD EPYC).", "Our DFT code, r²SCAN single point with band energies (28 atoms, 80 k-points, bands at 4 k-points): 10 s on 4 vCPUs (AMD EPYC).", "Our DFT code, r²SCAN DFPT Γ-point phonons, permittivity and Born charges with their ground state (28 atoms, 36 k-points, further k-points of its own for the field's response): 52 s on 16 vCPUs (AMD EPYC).", "pydefect, finite-size charge corrections, 29 runs: 2 to 6 s each on 4 vCPUs (AMD EPYC), summing to 98 s.", "Its runs, timed or not, include those on the perfect crystal, and any on an element, but not those behind its hull of competing phases."]}}